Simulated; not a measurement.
{"formula": "Mg8GaSn2", "space_group": "C2/m", "property": "optical response and colour of a metal", "method": {"name": "r²SCAN", "program": "dft", "known_error": "In our tests on 21 metals, its reflectance near 633 nm missed the measured one by 4 percentage points in the median, but by 19 to 28 in copper, TiN and AuAl₂, and in an earlier test by 38 in VN."}, "notes": ["The spectrum is that of independent particles, without local fields or spin–orbit coupling. The free electrons' damping isn't calculated, but taken as 0.1 eV. The transitions between bands are smeared by 0.1 eV, and their lifetimes, which would smooth peaks and dips, are left out.", "A reflectance is a flat surface's at normal incidence, and the colour is that of its mirror reflection in daylight. They and ε are means over polarisations. The film is free-standing and has that mean ε, and the sunlight is AM1.5G. The sphere is far smaller than the wavelength, and a value for a range is a mean over photon energy.", "The lowest plasmon is taken as the first energy at which ε₁ rises through zero with an ε₂ under 2, or under 5 if that zero is sharp. The strongest peak of energy loss can lie far higher. Over 8 eV ε₁ often grazes zero, so the plasmon can be many eV wide, and another zero could have counted. Its energy hasn't been tested against measurement."], "values": {"unscreened_plasma_energy_of_free_electrons_eV": 5.67, "least_unscreened_plasma_energy_over_polarisations_eV": 5.31, "polarisation_of_plasmon_and_onset": "in the direction in which the crystal conducts best", "lowest_plasmon_eV": 12.24, "interband_onset_eV": null, "reflectance_percent": {"450 nm": 75, "550 nm": 71, "633 nm": 70, "650 nm": 70}, "permittivity_at_633_nm": {"ε1": -14, "ε2": 32}, "interband_ε2": {"0.5 eV": 65, "0.75 eV": 32, "1 eV": 32, "1.25 eV": 39, "1.5 eV": 41, "2 eV": 31, "3 eV": 12, "5 eV": 1.9}, "plasmonic_quality_−ε1/ε2_at_633_nm": 0.44, "colour_CIELAB": {"L*": 87, "a*": 0, "b*": -3, "C*": 3}, "sunlight_absorbed_by_an_opaque_piece_percent": 28, "daylight_through_a_10_nm_film_percent": 13, "width_of_hyperbolic_range_eV": 0.0, "absorption_of_a_small_sphere_in_water_um2_per_um3": {"400 to 700 nm": 8.6, "700 to 1350 nm": 3.6}, "mean_interband_ε2_from_800_to_2500_nm": 38}, "structure": {"cell": {"a": 16.115, "b": 4.735, "c": 7.007, "beta": 113.3}, "sites": [["Mg", "4i", 0.0863, 0, 0.4371], ["Mg", "4i", 0.16, 0, 0.9295], ["Mg", "4i", 0.3168, 0, 0.7425], ["Mg", "4i", 0.4757, 0, 0.2004], ["Ga", "2a", 0, 0, 0], ["Sn", "4i", 0.3196, 0, 0.3242]], "relaxed_in": "r²SCAN", "starting_structure": "a calculated one from the Alexandria database"}, "ground_state": {"method": "r²SCAN", "program": "dft", "energy_above_hull_meV_per_atom": 99, "magnetic_order": "none"}, "notes_on_the_results": {"notes": ["The free electrons' plasma energy is 5.67 eV (6.0 along b, 5.7 at 49° from a and 5.3 at 26° from c). The plasmon is given for light polarised in the direction in which the crystal conducts best. That polarisation's ε₁ first rises through zero at 1.27 eV, but with an ε₂ of 31 that is too damped to count as a plasmon. The lowest zero that is sharp, or has little loss, is the plasmon at 12.24 eV.", "Up to 8 eV, the mean ε₂ of the transitions between bands has a local peak of 41 at 1.4 eV. For light polarised in the direction in which the crystal conducts best, the ε₂ of the transitions between bands is already over 1 at 0.3 eV, the lowest energy that is looked at, so no onset is given. A clear window, in which it stays under 1 just above the plasmon, is looked for only where the plasmon lies under 5 eV.", "At 633 nm, depending on the polarisation, the reflectance runs from 68 to 74%, a contrast of 7 points by the unrounded values.", "The absorption of a small sphere of it in water has no strong, clear peak between 0.5 and 5 eV, but rises to 110 μm² per μm³ by 5 eV. The sphere's plasmon needs ε₁ near −3.5 and a small ε₂.", "From 1.27 eV to 1.56 eV, ε₁ is negative for one polarisation and positive for another, and that is the widest of several such stretches. But to count as hyperbolic it has to be larger in size than ε₂ in both, and no such range is 0.05 eV wide. Within that stretch it comes nearest at 1.40 eV, where ε is −15 + 49i at 46° from a and 3.1 + 35i along b."]}, "run_times": {"this_property": ["r²SCAN single point with independent-particle optics (11 atoms, 243 k-points, 134 bands, k·p interpolation between the k-points): 40 s on 16 vCPUs (AMD EPYC)."]}}